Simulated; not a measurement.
{"material": "amorphous Zn₅₅Al₂₆In₁₃Si₆ oxide", "nominal_atomic_percent": {"Al": 11.53, "In": 5.76, "O": 55.65, "Si": 2.66, "Zn": 24.39}, "how_its_cells_were_made": "The learned potential PET-MAD-S 1.6 cooled 6 melts of about 102 atoms (starting temperature 3000 to 3400 K) at 66 to 76 K/ps, with its pressure corrected to DFT's, to 45% of their starting temperature, and then to 300 K in a few ps. VASP, in r²SCAN+rVV10 without spin, then relaxed each glass's atoms and volume at 0 K. Springs kept the hot anions from pairing. So fast a quench leaves more disorder than a real glass has, and the composition may really crystallise or unmix.", "cell": "Number 3 of 6. One cell's values scatter about the glass's.", "atoms_in_the_cell": {"Al": 11, "In": 5, "O": 54, "Si": 3, "Zn": 24}, "structure": {"method": "A learned potential's quench, last relaxed in r²SCAN+rVV10 by our DFT code.", "cubic_cell_side_angstrom": 10.5, "positions_angstrom": {"Al": [[0.55, 4.37, 5.95], [2.89, 6.09, 3.64], [3.06, 6.79, 6.79], [0.55, 7.29, 9.1], [1.45, 3.87, 2.23], [9.32, 4.4, 8.53], [10.47, 9.51, 0.28], [10.29, 6.44, 3.51], [10.34, 10.0, 4.7], [2.92, 3.09, 4.77], [9.54, 1.58, 9.42]], "In": [[7.92, 7.49, 1.19], [5.69, 8.95, 6.33], [4.66, 7.38, 9.09], [4.22, 1.81, 7.9], [2.16, 0.69, 2.56]], "O": [[8.08, 5.56, 0.5], [10.13, 0.17, 6.28], [9.92, 0.75, 0.39], [4.98, 6.01, 0.18], [0.12, 5.38, 9.2], [1.79, 8.07, 6.36], [6.13, 2.8, 8.0], [0.7, 9.24, 9.07], [3.43, 0.9, 9.75], [3.83, 8.82, 10.38], [8.43, 0.51, 8.46], [1.3, 9.65, 1.45], [2.28, 6.91, 8.78], [7.45, 1.75, 5.18], [6.55, 0.47, 2.95], [4.0, 0.11, 1.74], [0.84, 2.27, 2.51], [4.42, 5.87, 7.66], [5.45, 0.5, 6.74], [9.73, 3.77, 6.94], [5.83, 3.35, 0.57], [2.61, 4.36, 3.53], [3.57, 1.72, 3.91], [2.33, 3.74, 0.75], [1.45, 7.05, 3.64], [1.33, 2.91, 5.46], [7.32, 9.63, 5.02], [5.88, 0.22, 10.49], [9.99, 5.51, 5.04], [6.83, 7.17, 5.86], [8.71, 9.01, 0.17], [1.53, 10.24, 4.28], [7.76, 5.13, 8.06], [3.52, 6.88, 2.16], [7.92, 2.69, 2.19], [8.65, 6.91, 2.99], [9.65, 7.56, 7.85], [9.18, 0.34, 3.61], [0.21, 5.11, 2.31], [3.31, 3.49, 8.85], [5.75, 5.55, 2.74], [8.78, 3.14, 9.61], [3.98, 8.4, 7.37], [0.58, 1.97, 8.68], [9.94, 8.28, 4.73], [3.81, 6.47, 5.06], [4.19, 3.18, 5.99], [0.38, 7.47, 0.39], [5.93, 8.0, 1.78], [2.66, 0.66, 6.98], [1.75, 5.42, 6.64], [6.52, 4.39, 5.34], [6.54, 8.34, 8.49], [4.3, 9.22, 4.56]], "Si": [[4.29, 10.37, 0.16], [5.07, 6.6, 1.69], [7.64, 0.48, 4.16]], "Zn": [[1.99, 2.34, 9.9], [5.75, 2.59, 5.0], [5.69, 6.01, 4.73], [0.89, 1.54, 6.81], [7.71, 7.0, 7.76], [7.22, 1.34, 7.15], [8.27, 4.55, 5.92], [6.48, 1.65, 1.36], [7.29, 9.79, 9.57], [2.17, 4.95, 8.56], [2.3, 9.43, 7.82], [5.44, 4.43, 7.09], [9.53, 1.73, 2.08], [9.72, 9.58, 7.75], [3.6, 0.38, 5.33], [6.91, 3.75, 9.53], [8.05, 7.9, 4.54], [2.4, 8.54, 4.58], [10.05, 5.57, 0.59], [7.18, 4.38, 1.81], [4.14, 4.07, 0.1], [2.26, 8.03, 1.05], [5.22, 9.57, 2.91], [0.12, 7.17, 6.18]]}}, "density": {"method": "The volume that VASP's r²SCAN+rVV10 gave after the learned potential's quench.", "known_error": "It was 4% from the measured density (root mean square) in 45 oxide glasses and dense films.", "g_per_cm3": 4.86}, "thermal_conductivity": {"method": "Calculated by the harmonic theory of Allen and Feldman, in r²SCAN+rVV10 without spin, by our plane-wave PAW DFT code. That relaxed the cell's atoms again at its volume, to 0.003 eV/Å, and found its force constants by perturbation theory, at 500 eV and Γ. They were interpolated to 4×4×4 wavevectors, with the long-ranged forces of the Born charges. A mode's diffusivity sums its couplings to the others by the heat flux, and we gave that sum's delta function a Gaussian's standard deviation of 1.2 meV, which is four spacings of the lower half of the modes. The modes have Bose–Einstein statistics, and the structure is frozen at every temperature. Anharmonicity, the long free paths of sound waves, any electrons' heat and a film's interfaces are left out.", "known_error": "It usually reads low, and it failed its check on films. For about 55 bulk oxide glasses at room temperature, it gave a median 0.8 of the measured value, and 0.65 to 1.1 for eight in ten. About a quarter of those were measured as diffusivities, which we multiplied by our own heat capacities. For 19 oxide and nitride films the median was 0.8 too, but that range was 0.5 to 1.6, and it predicted the changes between one laboratory's films no better than assuming none. In–Zn and In–Ga–Zn oxides read 0.45 to 0.75, and no oxide of Hf or Zr could be checked. Other temperatures are nearly unchecked, and the cold values can be much lower still, as Si₃N₄'s was at 100 K.", "at_300_k_w_per_m_k": 0.747, "along_x_y_and_z_at_300_k_w_per_m_k": [0.768, 0.775, 0.698], "by_temperature_w_per_m_k": {"100 K": 0.421, "150 K": 0.552, "200 K": 0.641, "250 K": 0.703, "300 K": 0.747, "400 K": 0.801, "500 K": 0.832, "600 K": 0.851}}, "dielectric_response": {"method": "Perturbation theory in r²SCAN+rVV10 by our DFT code, on a shifted 2×2×2 mesh, with the ions' part from the harmonic modes at Γ. One soft mode can dominate that part in a cell.", "known_error": "These weren't themselves checked against measurements. In 356 oxide cells both constants were a median 2% above those of a method in VASP, whose static constant erred by about 25% against measured oxides. That one was 1.6 to 1.8 times too high for five of nine films with much La or Zr, and only 0.4 to 0.6 of the four highest measured constants, those of Nb₂O₅, SrTa₂O₆, LaLuO₃ and a bismuth borate.", "electronic_dielectric_constant": 3.53, "static_dielectric_constant": 12.7, "mean_born_charges_e": {"Al": 2.74, "In": 3.11, "O": -1.94, "Si": 3.16, "Zn": 2.08}}, "run_times": ["r²SCAN+rVV10 relaxation, perturbation theory with a field and Allen–Feldman sums in our DFT code (97 atoms): 444 s on 16 vCPUs (AMD EPYC)."]}